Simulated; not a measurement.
{"formula": "CrNiRu3", "space_group": "P2_1/m", "property": "plasma frequency and Fermi velocity", "method": {"name": "r²SCAN", "program": "The DFT code and BoltzTraP2 26.3.1", "known_error": "In our tests on 28 metals, its plasma frequencies missed the measured ones by 13% in the median and were mostly too high, most of all in the magnets Fe and FeSn, at 1.7 and 2.6 times the measured."}, "notes": ["BoltzTraP2 interpolated the bands from 9312 irreducible k-points. The sums over the Fermi surface are at 300 K, without spin–orbit coupling. The plasma frequency is Drude's, unscreened. All electrons are taken to have one mean free path λ, which isn't calculated. Correlations that make electrons heavier are left out.", "These are the figures of the magnetic order that is given, and can change much with that order.", "The remaining notes are on the crystal's structure and ground state.", "r²SCAN puts the magnetic metals Cr, Fe and Co too low in energy beside many of their compounds, so one that has been made can seem unstable, most of all where that element is among its competing phases.", "r²SCAN can give a metal moments that are too large, or that the real one lacks, and can choose the wrong order."], "values": {"plasma_frequency_eV": 3.15, "rms_fermi_velocity_1e5_m_per_s": 2.73, "resistivity_times_mean_free_path_1e-16_ohm_m2": 15.2, "lowest_plasma_frequency_eV": 2.91, "highest_plasma_frequency_eV": 3.44, "resistivity_times_mean_free_path_along_best_axis_1e-16_ohm_m2": 12.1, "resistivity_times_mean_free_path_along_worst_axis_1e-16_ohm_m2": 18.2, "spin_polarisation_of_current_percent": 20}, "structure": {"cell": {"a": 4.618, "b": 4.194, "c": 6.986, "beta": 109.15}, "sites": [["Cr", "2e", 0.0614, 0.25, 0.302], ["Ni", "2e", 0.4685, 0.25, 0.0948], ["Ru", "2e", 0.2752, 0.25, 0.7101], ["Ru", "2e", 0.6677, 0.25, 0.493], ["Ru", "2e", 0.8562, 0.25, 0.8993]], "relaxed_in": "r²SCAN", "starting_structure": "a calculated one from the Alexandria database"}, "ground_state": {"method": "r²SCAN", "program": "dft", "energy_above_hull_meV_per_atom": 72, "magnetic_order": "ferrimagnetic"}, "notes_on_the_results": {"notes": ["The plasma frequency is 3.44 eV along b, 3.06 at 7° from [101] and 2.91 at 17° from [10−1], with a root mean square of 3.15.", "The resistivity times λ is 12.1 × 10⁻¹⁶ Ω m² along b, 16.7 at 7° from [101] and 18.2 at 18° from [10−1], with a harmonic mean of 15.2.", "The mean plasma frequency is 2.44 eV for the majority spin and 1.99 eV for the minority spin, which add in squares. In these sums the two spins have 0.32 and 0.34 states per eV and atom, with root-mean-square velocities of 3.04 and 2.40 × 10⁵ m/s. With one relaxation time, the current's spin polarisation is 20%, in favour of the majority spin."]}, "run_times": {"this_property": ["r²SCAN single point with band energies, 35 runs (10 atoms, 720 k-points, spin-polarised): from 33 s (bands at 479 k-points) to 2.0 min (bands at 320 k-points) on 16 vCPUs, summing to 27 min.", "BoltzTraP2, band interpolation and Boltzmann transport, 3 runs (10 atoms, 18 bands): from 6 s (176 irreducible k-points) to 11 s (1,184 irreducible k-points) on 4 vCPUs (Intel Xeon), summing to 23 s.", "BoltzTraP2, band interpolation and Boltzmann transport, 2 runs (10 atoms, 18 bands): 31 s (3,347 irreducible k-points) and 4.6 min (9,312 irreducible k-points) on 32 vCPUs (AMD EPYC).", "Together these used 9.8 vCPU-hours."]}}